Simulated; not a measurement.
{"conductor": "Cu (fcc)", "grain_boundary": "asymmetric 45.0° tilt boundary about [110], (-2 2 7)/(-5 5 3)", "series": ["Asymmetric tilt boundaries about [110] in Cu (fcc)", "The asymmetric 45.0° tilt boundary about [110], (-2 2 7)/(-5 5 3) in cubic conductors"], "method_of_the_energies": "Plane-wave PAW DFT in our DFT code, at 0 K, without vibrations or spin–orbit coupling. The periodic cell has 280 atoms, and two boundaries about 17 Å apart, which an inversion makes alike. r²SCAN relaxed its atoms (to 0.015 eV/Å, on a like mesh, and without the program's test for saddles) and its third vector. The energies are single points on a mesh of 76 k-points in the whole zone, in 2 layers along the normal, with a Gaussian smearing of 0.15 eV extrapolated to none, and with the search for lower electronic states on. Those in PBEsol and RPBE are on r²SCAN's structures, scaled evenly to each method's own bulk volume. The plane waves fade out smoothly around 450 eV in r²SCAN, 450 eV in PBEsol and 450 eV in RPBE. The boundary's energy is the excess over the perfect crystal, strained as each grain is, on the same k-points in the plane, so that much of their error cancels.", "method_of_the_resistance": "Landauer transmission at zero bias between two semi-infinite perfect crystals, from plane-wave PAW DFT in our DFT code, in r²SCAN, PBEsol and LAK (the meta-GGA of Lebeda, Aschebrock and Kümmel), all on one structure. The junction's potential comes from a slab of 398 atoms, with about 15 Å or more of each crystal, k-points that span 38 Å or more, a Gaussian smearing of 0.1 eV and no search for lower electronic states. Each crystal's potential comes from a bulk run of its own. The plane waves fade out smoothly around 450 eV in r²SCAN, 360 eV in PBEsol and 570 eV in LAK. The conductance per area, G, is averaged over the electrons' energies at 300 K, with the atoms at rest, and is summed over 56 inequivalent k-points in r²SCAN, on a fixed mesh of 18×6. With G₁ and G₂ the perfect crystals' ballistic conductances, the specific resistance is 1/G − (1/G₁ + 1/G₂)/2, a formula that takes the arriving electrons' directions to be randomised. 1 fΩ m² is 10⁻¹⁵ Ω m². The junction is one boundary of the periodic cell, cut midway to the next on each side, and not relaxed again. The program's second, refined self-consistent run was left out.", "structure_found_by": "Learned potentials only proposed the structures. 2 independent searches, and one more from their best, made 3,101 trials on the learned NEP89 and PET-MAD-XS, many with annealing, that varied the grains' slide and the boundary's number of atoms. The learned PET-MAD ranked the best. r²SCAN relaxed 5 candidates, and this is the lowest that ended soundly, as the relaxation's mesh ranked them. No larger repeat was tried, and the search kept the boundary to a layer about 10 Å thick.", "tests": "These tests began from our usual meshes, which have a single layer of k-points along the normal. We tested one randomly drawn high-angle boundary in each of nine conductors, in r²SCAN. Grains about 1.7 times as thick changed the energy by at most 3%. Outside MoSi2, they changed the resistance by 4% in Cu and by under 2% in the rest. In six, 18 Å of each crystal in place of 11, and a finer sum over k-points, each changed the resistance by under 1%. MoSi2's changed by 7% with a longer slab and by 2% with a finer sum. Searches twice as long, from other seeds, changed the energy by at most 1.9% for eight boundaries in elemental metals and eight in compounds, but two of their resistances by 5 and 9%. For one boundary each in CoAl, RhAl, IrAl, NiSi and NiSi2, 22 Å of each crystal in place of 15 changed the resistance by at most 0.4%, though a crystal's potential had strayed by up to 0.5 eV. On 15 ordered grain boundaries in 11 conductors, 25 Å of each crystal in the slab changed the resistance by at most 0.5%. As a second code, SIESTA with TBtrans repeated 21 of our smaller general boundaries and faults in PBEsol, on the same structures and by the same formula. Of those, 9 had guests, and all were drawn at random. Our DFT code's whole resistance differed from SIESTA's by a median 0.9%, and by at most 19%.", "lab_check": "This method missed its lab check. As a share of what measured polycrystals show for each boundary crossed, which is itself uncertain by up to twofold, the median resistance of three to five clean general boundaries was about 110% in Al, 30% in Cu and 30% in Ni. Against less certain measurements it was about 110% in Ag, 50% in Au and 90% in Mo. In Zn the search gave too few boundaries to compare. Earlier studies by this method missed too, as real boundaries in bulk metals resisted more than the calculated ones. These energies haven't been compared with measurements.", "geometry": {"chosen": "As one of a series of tilts about [110], with unlike planes on the two sides.", "lower grain": {"plane": "(-2 2 7)", "along_x": "[-1 -1 0]"}, "upper grain": {"plane": "(-5 5 3)", "along_x": "[-1 -1 0]"}, "disorientation_deg": 45.0, "that_smallest_equivalent_rotation's_axis_from_the_boundary's_normal_deg": 90, "largest_strain_of_either_grain_in_the_plane_percent": 0.87, "r²SCAN_lattice_constants_A": [3.576, 3.576, 3.576]}, "doubts": ["Some of these results are doubtful; see the notes after them."], "energy_J_m2": {"r²SCAN": 0.77, "PBEsol": 0.79, "RPBE": 0.62}, "resistance": {"r²SCAN": {"specific_resistance_fOhm_m2": 0.17, "conductance_per_fOhm_m2": 0.947, "perfect_crystal's_ballistic_conductance_per_fOhm_m2": {"lower grain": 1.13, "upper grain": 1.13}, "percent_of_channels_reflected": {"lower grain": 16.3, "upper grain": 16.0}, "percent_that_must_reflect_for_want_of_a_channel_at_the_same_wavevector_of_this_cell": {"lower grain": 4.0, "upper grain": 4.0}, "change_in_the_resistance_on_every_other_k_point_percent": 7.4}, "PBEsol": {"specific_resistance_fOhm_m2": 0.17, "conductance_per_fOhm_m2": 0.9481, "perfect_crystal's_ballistic_conductance_per_fOhm_m2": {"lower grain": 1.13, "upper grain": 1.13}, "percent_of_channels_reflected": {"lower grain": 16.4, "upper grain": 15.9}, "percent_that_must_reflect_for_want_of_a_channel_at_the_same_wavevector_of_this_cell": {"lower grain": 4.0, "upper grain": 4.0}, "change_in_the_resistance_on_every_other_k_point_percent": 7.4}, "LAK": {"specific_resistance_fOhm_m2": 0.175, "conductance_per_fOhm_m2": 0.9413, "perfect_crystal's_ballistic_conductance_per_fOhm_m2": 1.13, "percent_of_channels_reflected": 16.5, "percent_that_must_reflect_for_want_of_a_channel_at_the_same_wavevector_of_this_cell": 4.0, "change_in_the_resistance_on_every_other_k_point_percent": 8.5}}, "its_range_across_methods_as_percent_of_their_mean": 2.9, "resistivity_that_one_such_boundary_across_a_line_every_10_nm_would_add_uOhm_cm": {"r²SCAN": 1.7, "PBEsol": 1.7, "LAK": 1.75}, "resistance_over_that_of_a_wall_that_scatters_every_electron_at_random": {"r²SCAN": 0.19, "PBEsol": 0.19, "LAK": 0.2}, "another_form_of_this_boundary": {"about": "In r²SCAN, the highest form on which one of the searches ended, as the relaxation's mesh ranked them.", "energy_J_m2": 0.78, "specific_resistance_fOhm_m2": 0.174}, "the_boundary": {"about": "In r²SCAN, against the perfect crystal with as many atoms. An atom is disturbed if its dozen or so nearest neighbours lie, as a root mean square, over 0.25 Å from their places on either side.", "repeat's_area_A2": 97.4, "excess_volume_A3_per_A2": 0.18, "disturbed_atoms_per_nm2": 53.4, "thickness_of_their_layer_A": 8.5, "change_in_pairs_within_3.05_A_per_nm2": {"Cu–Cu": -7.2}, "shortest_distances_A": {"Cu–Cu": {"here": 2.32, "in_the_bulk": 2.53}}, "roomiest_hole's_distance_to_its_atoms_A": {"here": 2.06, "in_the_bulk": 1.79}}, "structure": {"repeat_in_the_plane_A": [[5.0567, 0.0, 0.0], [0.0, 19.2548, 0.0]], "lower_crystal": {"fills_the_heights_below_A": 0.0, "vectors_A": [[-2.5284, 0.0, 0.0], [0.0, -19.2548, 0.0], [1.2641, 4.2212, 0.2356]], "atoms_A": [["Cu", 0.632, 7.517, -0.118]]}, "atoms_between_A": [["Cu", 4.425, 11.698, 0.256], ["Cu", 1.897, 11.698, 0.256], ["Cu", 0.632, 15.924, 0.457], ["Cu", 3.161, 15.924, 0.457], ["Cu", 1.896, 0.91, 0.605], ["Cu", 4.425, 0.91, 0.605], ["Cu", 0.632, 5.214, 0.606], ["Cu", 3.16, 5.214, 0.606], ["Cu", 1.896, 9.365, 1.066], ["Cu", 4.425, 9.365, 1.066], ["Cu", 4.425, 17.808, 1.53], ["Cu", 1.897, 17.808, 1.53], ["Cu", 3.161, 13.502, 1.545], ["Cu", 0.633, 13.501, 1.545], ["Cu", 3.161, 2.816, 1.594], ["Cu", 0.632, 2.816, 1.594], ["Cu", 1.896, 7.025, 1.875], ["Cu", 4.425, 7.025, 1.875], ["Cu", 3.161, 11.164, 2.405], ["Cu", 0.633, 11.164, 2.406], ["Cu", 4.426, 15.42, 2.506], ["Cu", 1.897, 15.42, 2.506], ["Cu", 1.897, 4.674, 2.724], ["Cu", 4.425, 4.674, 2.725], ["Cu", 3.161, 0.36, 2.76], ["Cu", 0.633, 0.36, 2.76], ["Cu", 3.161, 8.824, 3.191], ["Cu", 0.633, 8.823, 3.191], ["Cu", 1.897, 2.294, 3.627], ["Cu", 4.426, 2.294, 3.627], ["Cu", 0.634, 17.281, 3.659], ["Cu", 3.162, 17.281, 3.659], ["Cu", 1.898, 12.931, 3.745], ["Cu", 4.426, 12.931, 3.745], ["Cu", 3.162, 6.473, 3.986], ["Cu", 0.633, 6.473, 3.986], ["Cu", 3.162, 14.906, 4.525], ["Cu", 0.634, 14.906, 4.525], ["Cu", 4.426, 10.591, 4.565], ["Cu", 1.898, 10.591, 4.565], ["Cu", 3.162, 4.116, 4.823], ["Cu", 0.634, 4.116, 4.823], ["Cu", 4.426, 19.043, 4.965], ["Cu", 1.898, 19.043, 4.965], ["Cu", 4.426, 8.241, 5.305], ["Cu", 1.898, 8.241, 5.305], ["Cu", 3.163, 1.783, 5.637], ["Cu", 0.634, 1.783, 5.637], ["Cu", 1.899, 16.698, 5.769], ["Cu", 4.427, 16.698, 5.769], ["Cu", 0.635, 12.267, 6.007], ["Cu", 3.163, 12.267, 6.008], ["Cu", 4.426, 5.865, 6.076], ["Cu", 1.898, 5.865, 6.076], ["Cu", 1.899, 14.31, 6.501], ["Cu", 4.427, 14.31, 6.501], ["Cu", 0.634, 9.945, 6.727], ["Cu", 3.162, 9.944, 6.727], ["Cu", 4.427, 3.529, 6.944], ["Cu", 1.898, 3.529, 6.944], ["Cu", 0.635, 18.337, 7.196], ["Cu", 3.164, 18.336, 7.199], ["Cu", 0.634, 7.576, 7.376], ["Cu", 3.162, 7.576, 7.376], ["Cu", 1.899, 1.173, 7.59], ["Cu", 4.427, 1.173, 7.59], ["Cu", 0.635, 15.974, 7.851], ["Cu", 3.163, 15.973, 7.852], ["Cu", 3.163, 5.257, 8.185], ["Cu", 0.634, 5.257, 8.185], ["Cu", 0.636, 13.464, 8.401], ["Cu", 3.164, 13.464, 8.401], ["Cu", 1.9, 11.317, 8.489], ["Cu", 4.428, 11.317, 8.49], ["Cu", 0.634, 2.806, 9.065], ["Cu", 3.163, 2.807, 9.066], ["Cu", 0.636, 9.218, 9.139], ["Cu", 3.164, 9.218, 9.139], ["Cu", 0.636, 0.289, 9.436], ["Cu", 3.163, 0.29, 9.436], ["Cu", 4.428, 7.03, 9.514], ["Cu", 1.899, 7.03, 9.514], ["Cu", 4.429, 17.391, 9.546], ["Cu", 1.9, 17.39, 9.547], ["Cu", 3.166, 15.251, 10.153], ["Cu", 0.638, 15.251, 10.153], ["Cu", 1.898, 4.629, 10.207], ["Cu", 4.427, 4.629, 10.208], ["Cu", 1.901, 13.083, 10.506], ["Cu", 4.43, 13.083, 10.506], ["Cu", 0.637, 10.951, 10.838], ["Cu", 3.165, 10.951, 10.839], ["Cu", 1.901, 1.725, 11.037], ["Cu", 4.429, 1.721, 11.038], ["Cu", 1.902, 8.735, 11.307], ["Cu", 4.43, 8.735, 11.307], ["Cu", 3.167, 18.547, 11.577], ["Cu", 0.638, 18.547, 11.577], ["Cu", 0.638, 6.459, 11.689], ["Cu", 3.166, 6.459, 11.689], ["Cu", 1.902, 16.407, 11.98], ["Cu", 4.431, 16.407, 11.98], ["Cu", 3.166, 14.221, 12.408], ["Cu", 0.638, 14.221, 12.408], ["Cu", 1.903, 4.394, 12.511], ["Cu", 4.432, 4.394, 12.512], ["Cu", 1.902, 12.049, 12.783], ["Cu", 4.431, 12.049, 12.783], ["Cu", 0.638, 2.367, 13.033], ["Cu", 3.167, 2.367, 13.033], ["Cu", 0.638, 9.896, 13.169], ["Cu", 3.167, 9.896, 13.169], ["Cu", 1.903, 0.306, 13.454], ["Cu", 4.431, 0.306, 13.454], ["Cu", 1.903, 7.72, 13.589], ["Cu", 4.431, 7.72, 13.589], ["Cu", 0.639, 17.458, 13.899], ["Cu", 3.167, 17.457, 13.899], ["Cu", 3.167, 5.643, 14.215], ["Cu", 0.639, 5.643, 14.215], ["Cu", 4.432, 15.326, 14.297], ["Cu", 1.903, 15.326, 14.297], ["Cu", 3.168, 13.177, 14.69], ["Cu", 0.639, 13.177, 14.69], ["Cu", 1.903, 3.515, 14.836], ["Cu", 4.432, 3.515, 14.836], ["Cu", 1.904, 11.029, 15.08], ["Cu", 4.432, 11.029, 15.08], ["Cu", 3.168, 1.399, 15.356], ["Cu", 0.639, 1.399, 15.356], ["Cu", 3.168, 8.889, 15.48], ["Cu", 0.64, 8.889, 15.48], ["Cu", 1.903, 18.557, 15.81], ["Cu", 4.432, 18.557, 15.81], ["Cu", 1.904, 6.786, 16.015], ["Cu", 4.432, 6.786, 16.015], ["Cu", 3.168, 16.429, 16.212], ["Cu", 0.64, 16.429, 16.212], ["Cu", 3.168, 4.666, 16.601], ["Cu", 0.64, 4.666, 16.601], ["Cu", 4.432, 14.294, 16.601], ["Cu", 1.904, 14.294, 16.601]], "upper_crystal": {"fills_the_heights_above_A": 16.834, "vectors_A": [[-2.5284, 0.0, 0.0], [-1.2642, -9.6274, 0.0], [-1.2641, -2.1241, 0.4674]], "atoms_A": [["Cu", 3.168, 4.666, 16.601]]}}, "notes_on_the_results": {"doubts": ["A candidate that r²SCAN put 0.04 J/m² (5%) lower was set aside, since even a grain's middle had left the crystal's sites. That gain may come only from the cell's two boundaries meeting, but between thicker grains this one may spread further.", "Atoms in the middle between the two boundaries lie up to 0.3 Å from the crystal's sites, so the junction is strained where it meets the perfect crystals, and a longer cell may give other values.", "In r²SCAN and PBEsol: a crystal's potential in the slab strays from its bulk's by over 0.15 eV somewhere, so the slab may be too short."]}, "run_times": ["r²SCAN relaxation of the bulk, in our DFT code (1 atoms): 6 s on 16 vCPUs (AMD EPYC).", "r²SCAN relaxation of the two strained crystals, in our DFT code (1 atoms): 16 s on one H200.", "search for the boundary's low forms, on the learned potentials NEP89, PET-MAD-XS and PET-MAD, 3 runs: 2,129 to 2,189 s each on 32 vCPUs (AMD EPYC, Intel Xeon).", "r²SCAN relaxation of a form of the boundary, in our DFT code, 5 runs (254 to 280 atoms): 49 to 76 s each on one H100.", "r²SCAN single points of the grains' perfect crystals, in our DFT code (1 atoms): 42 s on 16 vCPUs (Intel Xeon).", "r²SCAN single point of the bicrystal, in our DFT code, 2 runs (280 atoms): 141 s each on one H100.", "r²SCAN single points of the grains' perfect crystals, in our DFT code (1 atoms): 17 s on one H100.", "PBEsol relaxation of the bulk, in our DFT code (1 atoms): 6 s on 16 vCPUs (AMD EPYC).", "PBEsol single point of the bicrystal, in our DFT code (280 atoms): 102 s on one H100.", "PBEsol single points of the grains' perfect crystals, in our DFT code (1 atoms): 15 s on one H100.", "RPBE relaxation of the bulk, in our DFT code (1 atoms): 6 s on 16 vCPUs (AMD EPYC).", "RPBE single point of the bicrystal, in our DFT code (280 atoms): 108 s on one H100.", "RPBE single points of the grains' perfect crystals, in our DFT code (1 atoms): 16 s on one H100.", "r²SCAN transmission in our DFT code, 2 runs (398 atoms): 261 to 292 s each on one H100.", "PBEsol transmission in our DFT code (398 atoms): 273 s on one H100.", "LAK transmission in our DFT code (398 atoms): 341 s on one H100."]}